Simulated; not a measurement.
{"subject": "Diffusion of one Al adatom on Hf(0001)", "series": ["Adatoms on Hf(0001), in which the adatom changes", "Al adatoms on metals' close-packed faces, in which the substrate's metal changes"], "substrate": "The cell has Hf₆₄ and one adatom, in 12.64 × 12.64 Å at 60°, and is 22.8 Å high. It was cut from the hcp crystal (a = 3.160 Å in PBEsol, and r²SCAN+rVV10's c/a of 1.577), with close-packed rows along x, and its lowest 32 atoms are held. The clean slab was relaxed in each semilocal method, also from one random shake, which found nothing lower by over 0.02 eV. No other reconstruction was tried, whatever the real face does.", "method": {"PBEsol": "Plane-wave PAW in the DFT code, with a cutoff of 420 eV (the middle of a smooth one), 3 × 3 k-points centred on Γ, Gaussian smearing of 0.15 eV extrapolated to zero, and a dipole correction. Sites and saddles were run without spin, unless a test of each found a lower magnetic state. Each site and saddle is converged to 0.03 eV/Å on DFT's own forces, and each saddle's DFT curvature along its path is negative or nearly zero, unless a doubt says otherwise. Forces had an SCF tolerance of 1e-6 eV an atom, which is looser than the default. Each energy had the default, and the program's search for lower electronic states. In a magnetic slab that search keeps the order of the slab's moments.", "r²SCAN+rVV10": "Converged in the same way at its own lattice constant (+0.8%), with a cutoff of 450 eV. Its points began at PBEsol's, and it had no search of its own for other sites or paths.", "RPBE": "Converged in the same way at its own lattice constant (+2.3%), with a cutoff of 420 eV. Its points began at PBEsol's, and it had no search of its own for other sites or paths.", "search": "The learned potential PET-MAD-S v1.6.0 and then PET-OMAD-S v1.0.0, corrected to this case's 14 PBEsol points, proposed the structures. From 6 unlike places it found 2 sites and traced 2 paths between sites, and 5 exchanges with one surface atom, of which DFT followed the lowest if it came within about 0.6 eV of the hops. Every energy here is DFT's, but which sites a saddle joins, and the stability of each point in other directions, rest on that corrected potential. An exchange that DFT didn't follow can still end far below the adatom's lowest site.", "left_out": "The energies have no zero-point or thermal part, and no spin–orbit coupling. The cell is neutral, and the surface has no defects but those named."}, "known_errors": ["Against 87 measured barriers on flat faces, mostly of metals, r²SCAN+rVV10's median error is 26% (0.08 eV), more often too high than too low, which misses our mark of 20%. Between cases that share an adatom or a substrate and differ by over 0.1 eV, it has the right order in 169 of 186 pairs, with a mean error of 47% of the mean difference. The measurements have errors too, and those of different laboratories sometimes differ severalfold. On the 67 that all three have, the median errors are 25% in r²SCAN+rVV10, 26% in PBEsol and 19% in RPBE.", "Against 26 measured adsorption energies of metal atoms, nearly all on metals, r²SCAN+rVV10's median error is 26% (0.53 eV; always guessing the measured median gives 15%), and it binds too strongly in 21. That misses our mark of 10%.", "A harder search from other starts, begun on another potential, was made for 24 random cases of this sort. It changed none of 31 barriers by over 0.03 eV, and 2 more had a value in only one of the searches. Rearranged structures are only met by chance, and it met one over 0.1 eV below the usual search's lowest in 1 of those cases. In one its lowest site was 1.6 eV (20%) higher.", "In 15 random cases on flat metals, two more layers with a finer k-mesh and more vacuum changed barriers by a mean of 0.01 eV (2% of their mean size) and at most 0.03 eV, and adsorption energies by a mean of 0.04 eV (1% or less of their mean size) and at most 0.14 eV. In 1 case the larger cell gave no barrier. In one more the two cells' lowest sites were unlike structures, 2.8 eV apart.", "In 11 random cases on flat metals, a wider cell changed barriers by a mean of 0.01 eV (3% of their mean size) and at most 0.07 eV, and adsorption energies by a mean of 0.04 eV (1% of their mean size) and at most 0.11 eV. In one more the two cells' lowest sites were unlike structures, 1.1 eV apart."], "meanings": "An adsorption energy is from the clean slab and the free atom, and is negative where the atom binds. A barrier for hopping is the highest saddle on the lowest route that was found from the adatom's lowest site to a copy of it, less that site's energy. A structure counts as rearranged, and not as a site, if an atom of the slab has left its place, or if the adatom lies over 2 Å below where it would touch the slab from above (by covalent radii).", "doubts": ["Some of these results are doubtful; see the notes after them."], "energies_eV": {"barrier for hopping, in the easiest direction": {"PBEsol": 0.204, "r²SCAN+rVV10": 0.238, "RPBE": 0.201}, "adsorption energy": {"PBEsol": -3.797, "r²SCAN+rVV10": -3.865, "RPBE": -3.194}}, "agreement_between_methods": ["The barrier for hopping spans 0.037 eV among these 3 methods, or 17% of their mean size.", "The adsorption energy spans 0.671 eV among these 3 methods, or 19% of their mean size.", "They agree on the sign of each energy that more than one of them gives."], "rates_per_second": {"about": "At 25, 100, 250 and 400 °C, for crossing one copy of that saddle from the site that its barrier counts from, by transition-state theory with no tunnelling or recrossing. Every method takes PBEsol's prefactors, which treat the adatom alone, on a held slab, as a quantum harmonic oscillator. The prefactors haven't been checked against measurements, and an error of 0.1 eV in a barrier changes a rate 49-fold at 25 °C and 5.6-fold at 400 °C.", "hopping, in the easiest direction": {"prefactor": "4.7e12, 4.7e12, 4.6e12, 4.6e12 (from vibrations of 4.2, 4.2 and 7.5 THz at the site, and 3.9 and 7.4 THz across the saddle)", "PBEsol": "1.7e9, 8.2e9, 5.0e10, 1.4e11", "r²SCAN+rVV10": "4.5e8, 2.9e9, 2.4e10, 7.7e10", "RPBE": "1.9e9, 9.0e9, 5.4e10, 1.4e11", "fastest_over_slowest": "4.2, 3.2, 2.3, 1.9"}}, "routes_in_PBEsol": {"barrier for hopping, in the easiest direction": "Routes of this height span the whole plane. On the corrected potential one of them has 2 moves, of 1.8 and 1.8 Å, and advances by (-1.6, 2.7) Å."}, "sites_and_saddles_in_PBEsol": {"lowest site": {"place": "an hcp hollow (above an atom of the second layer)", "nearest_neighbours_A": "3 Hf at 2.78", "height_over_the_clean_slab's_outermost_atom_A": 2.06, "most_displaced_atom_of_the_slab": "Hf, by 0.07 Å", "adatom's_Hirshfeld_moment_muB": 0.0, "change_in_the_work_function_eV": -0.06, "atoms_around_the_adatom_A": "Al 0.00 0.00 0.00; Hf 1.59 -0.91 -2.09; Hf -1.59 -0.91 -2.09; Hf 0.00 1.84 -2.09; Hf 0.00 -3.64 -1.99; Hf 3.16 1.83 -1.99; Hf -3.16 1.83 -1.99"}, "saddle of the hop": {"energy_over_the_lowest_site_eV": 0.204, "place": "0.4 Å from a bridge", "nearest_neighbours_A": "2 Hf at 2.74, 1 Hf at 3.07", "height_over_the_clean_slab's_outermost_atom_A": 2.11, "most_displaced_atom_of_the_slab": "Hf, by 0.13 Å", "adatom's_Hirshfeld_moment_muB": 0.0, "change_in_the_work_function_eV": -0.07, "adatom's_rough_share_of_the_motion_along_the_path": 0.95, "atoms_around_the_adatom_A": "Al 0.00 0.00 0.00; Hf -0.46 -1.54 -2.22; Hf 1.11 1.18 -2.21; Hf -1.99 1.15 -2.03; Hf 2.61 -1.50 -2.01; Hf -3.63 -1.52 -2.07; Hf -0.49 3.91 -2.07"}, "other site 1": {"energy_over_the_lowest_site_eV": 0.192, "place": "an fcc hollow (above no atom of the second layer)", "nearest_neighbours_A": "1 Hf at 2.78, 2 Hf at 2.83", "height_over_the_clean_slab's_outermost_atom_A": 2.1, "most_displaced_atom_of_the_slab": "Hf, by 0.08 Å", "adatom's_Hirshfeld_moment_muB": 0.0, "change_in_the_work_function_eV": -0.06, "atoms_around_the_adatom_A": "Al 0.00 0.00 0.00; Hf 1.50 0.86 -2.17; Hf -0.07 -1.85 -2.14; Hf -1.64 0.86 -2.14; Hf -0.08 3.56 -2.04; Hf 3.05 -1.85 -2.04"}}, "clean_surface": {"work_function_eV": {"PBEsol": 4.44, "r²SCAN+rVV10": 4.34, "RPBE": 4.19}, "top_layer's_d_band_centre_from_the_Fermi_level_eV": {"PBEsol": {"Hf": 1.63}}, "largest_Hirshfeld_moment_of_an_atom_muB": {"PBEsol": 0.0, "r²SCAN+rVV10": 0.88, "RPBE": 0.59}}, "free_atom": {"moment_muB": {"PBEsol": 1.0, "r²SCAN+rVV10": 1.0, "RPBE": 1.0}}, "notes_on_the_results": {"doubts": ["The clean slab is magnetic in r²SCAN+rVV10 (up to 0.88 μB on an atom) and RPBE (up to 0.59 μB on an atom), but not in PBEsol. That magnetism may be an error of the functional, which its values then carry."]}, "run_times": ["r²SCAN+rVV10 relaxation of a bulk metal in the DFT code (2 atoms): 16 s on 8 vCPUs (AMD EPYC).", "r²SCAN+rVV10 relaxation of a clean slab (64 atoms): 4,021 s on 16 vCPUs (AMD EPYC).", "PBEsol relaxation of a bulk metal in the DFT code (2 atoms): 10 s on 8 vCPUs (AMD EPYC).", "PBEsol relaxation of a clean slab, 2 runs (64 atoms): 178 to 655 s each on 16 vCPUs (AMD EPYC).", "search for sites and paths on the learned potential PET-MAD-S v1.6.0 (65 atoms): 169 s on 8 vCPUs (AMD EPYC).", "PBEsol single points that steer the search in the DFT code, 3 runs (65 atoms): 12 to 20 s each on one H100.", "search for sites and paths on the learned potential PET-OMAD-S v1.0.0, corrected to the DFT points so far, 4 runs (65 atoms): 47 to 330 s each on 8 vCPUs (AMD EPYC, Intel Xeon).", "PBEsol points that settle a minimum, and its search for lower states, in the DFT code, 2 runs (65 atoms): 43 to 65 s each on one H100.", "PBEsol points that settle a saddle, and its search for lower states, in the DFT code (65 atoms): 48 s on one H100.", "PBEsol single point of a clean slab, with the search for lower states, in the DFT code (64 atoms): 679 s on 16 vCPUs (AMD EPYC).", "PBEsol states of a free atom in the DFT code (1 atoms): 65 s on 8 vCPUs (AMD EPYC).", "PBEsol single points for the adatom's vibrations in the DFT code, 2 runs (65 atoms): 26 to 31 s each on one H100.", "r²SCAN+rVV10 single point of a clean slab, with the search for lower states, in the DFT code (64 atoms): 1,339 s on 16 vCPUs (AMD EPYC).", "r²SCAN+rVV10 states of a free atom in the DFT code (1 atoms): 222 s on 8 vCPUs (AMD EPYC).", "r²SCAN+rVV10 points that settle a minimum, and its search for lower states, in the DFT code, 2 runs (65 atoms): 80 to 87 s each on one H100.", "r²SCAN+rVV10 points that settle a saddle, and its search for lower states, in the DFT code (65 atoms): 85 s on one H100.", "RPBE relaxation of a bulk metal in the DFT code (2 atoms): 22 s on 8 vCPUs (AMD EPYC).", "RPBE relaxation of a clean slab, 2 runs (64 atoms): 407 to 859 s each on 16 vCPUs (AMD EPYC).", "RPBE single point of a clean slab, with the search for lower states, in the DFT code (64 atoms): 857 s on 16 vCPUs (AMD EPYC).", "RPBE states of a free atom in the DFT code (1 atoms): 41 s on 8 vCPUs (AMD EPYC).", "RPBE points that settle a minimum, and its search for lower states, in the DFT code, 2 runs (65 atoms): 74 to 80 s each on one H100.", "RPBE points that settle a saddle, and its search for lower states, in the DFT code (65 atoms): 85 s on one H100."]}